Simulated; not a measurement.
{"formula": "La4SnGeTe2", "space_group": "P2/m", "property": "band gap", "method": {"name": "HSE06, without phonons or spin–orbit coupling, but for the values that name the coupling", "program": "dft", "known_error": "In our tests HSE06 closed several narrow gaps, of up to 0.3 eV, and an optical one of 0.75 eV. A zero can also be false where the real crystal has a lower symmetry."}, "notes": ["The calculation keeps the crystal's symmetry, so it could miss a gap that needs orbitals or charges to order, or atoms to pair."], "values": {"band_gap_eV": 0.0, "band_gap_with_spin_orbit_eV": 0.0}, "structure": {"cell": {"a": 7.911, "b": 4.541, "c": 7.967, "beta": 109.19}, "sites": [["La", "2m", 0.2647, 0, 0.7719], ["La", "2n", 0.2529, 0.5, 0.2346], ["Sn", "1a", 0, 0, 0], ["Ge", "1e", 0.5, 0.5, 0], ["Te", "1f", 0, 0.5, 0.5], ["Te", "1g", 0.5, 0, 0.5]], "relaxed_in": "r²SCAN+rVV10", "starting_structure": "a calculated one from the Alexandria database"}, "ground_state": {"method": "r²SCAN+rVV10", "program": "dft", "energy_above_hull_meV_per_atom": 32, "band_gap_eV": 0.0, "band_gap_with_spin_orbit_eV": 0.0, "magnetic_order": "none"}, "notes_on_the_results": {"notes": ["The valence and conduction bands overlap, by at least 0.37 eV.", "When HSE06 is made self-consistent with spin–orbit coupling, any gap is still under 0.05 eV."]}, "run_times": {"this_property": ["HSE06 single point with band energies (8 atoms, 54 k-points, bands at 11 k-points): 33 s on 16 vCPUs (AMD EPYC).", "HSE06+SOC single point with band energies (8 atoms, 54 k-points, bands at 1 k-point): 3.1 min on 32 vCPUs (AMD EPYC).", "Together these used 1.8 vCPU-hours."]}}